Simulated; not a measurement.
{"material": "amorphous Sc₀.₉Zr₀.₁O₁.₅₅ on Si", "family": "amorphous insulators on silicon, germanium and other cubic channels", "design": {"channel": "Si", "host": "Sc", "guest": "Zr", "share": 0.1, "nitrogen": 0}, "what": "one periodic stack of amorphous Sc₀.₉Zr₀.₁O₁.₅₅ and Si(001), with two interfaces", "formula": "Sc42Zr5O89Si88", "method": "A stack is periodic, with two abrupt interfaces on Si(001), and has no native oxide, interlayer, hydrogen or fixed charge. The insulator has just enough extra anions to take the electrons of the faces' cut bonds. The insulator was melted and quenched between the faces by the learned potential PET-MAD, with every mass set to 25 u, under restraints that keep the channel whole, its back bonds free of anions, the anions apart and the film unpolarised. Then r²SCAN relaxed it for up to about eight steps at one k-point, with the channel's inner planes held, and lined up the two sides by the potentials at their atoms. The insulator's edges are medians over 6 cells of the glass alone, which PET-MAD quenched and r²SCAN relaxed. They are from PBE0 with 1/ε∞ of exact exchange, in one snapshot of PET-MAD's zero-point and 300 K vibrations. The channel's edges are HSE06's at r²SCAN's lattice, with the valence edge raised as spin–orbit coupling raises r²SCAN's. The code is our DFT code, but for the channel's lattice and spin–orbit shift and the glass's ε∞, which are VASP's.", "check_against_measurements": {"summary": "This method failed its check, against internal photoemission from one group on 12 channels and photoemission from seven groups on silicon. Between channels, a change in the insulator's conduction edge over the channel's valence edge was 0.68 eV off (root mean square), where 0.5 was allowed and predicting no change gives 0.70. A change of insulator was 0.69 eV off for electrons, against 0.64, and 0.87 for holes, against 0.92. Without silica, both were about twice as far off as predicting no change. Against internal photoemission, the conduction edges of insulators other than silica lay 0.5 eV too low on silicon, on average, and 0.5 eV too high on germanium. Barriers for holes were 0.7 eV too high on average, and Al₂O₃'s and HfO₂'s on silicon 0.9 to 2.3 eV too high. Nine of the alloy channels weren't compared, SiGe among them. The channel's gap, which the barrier for electrons subtracts, is unchecked, as are the density, the permittivity and the bonds.", "properties": {}}, "caveats": ["The potential feels no long-range field, and it sets where the ions near the interface end up, and so the interface's dipole. Melting eight pairs again in r²SCAN moved their mean barriers by up to 0.7 eV, and the standard errors leave that out.", "A stack has a gap if r²SCAN gives it over 0.3 eV at its one k-point. The others are averaged in, and the mean is unsound if they are the majority.", "By our own rule, a cell is partly crystallised if its cations' strongest Bragg peak is over half a perfect crystal's. Glassy ones have 0.15 to 0.4 of it, and some lie between.", "The hybrid's gaps of these glasses can miss those of real films by about 2 eV either way. Silica's is 9.9 eV against a measured 8.9 (Afanas'ev and Stesmans, 2000)."], "against_photoemission": "This very pair wasn't compared. In the check's Sc₂O₃ on Si, the insulator's conduction edge over the channel's valence edge is 0.33 eV below one group's measured value, and the barrier for holes is 0.51 eV above what follows from that group's gap of the insulator. This design may miss by another amount.", "this_stack": {"electron_barrier_ev": 1.666, "hole_barrier_ev": 3.041, "r2scan_gap_at_one_k_point_ev": 1.266}, "mean_of_all_stacks": {"electron_barrier_ev": 1.635, "hole_barrier_ev": 3.072, "percent_with_a_gap": 100.0}, "partly_crystallised": false, "strongest_bragg_peak_of_the_cations": 0.218, "mean_atom_of_the_channel_faces": {"bonds_to_insulator_anions": 2.0, "bonds_to_insulator_cations": 0.0, "bonds_along_the_face": 0.0, "share_with_under_four_bonds": 0.0}, "largest_force_left_ev_angstrom": 0.085, "quench_ps": 13.8, "structure_from_learned_potential": {"lattice_angstrom": [[10.88, 0.0, 0.0], [0.0, 10.88, 0.0], [0.0, 0.0, 30.966]], "sites_fractional": [["Si", 0.9745, 0.9771, 0.4334], ["Si", 0.2608, 0.2794, 0.4444], ["Si", 0.0299, 0.5177, 0.4458], ["Si", 0.2308, 0.734, 0.434], ["Si", 0.5358, 0.0207, 0.437], ["Si", 0.7375, 0.2295, 0.4389], ["Si", 0.4838, 0.4748, 0.4465], ["Si", 0.7669, 0.7642, 0.4408], ["Si", 0.1291, 0.3818, 0.3962], ["Si", 0.3728, 0.128, 0.4013], ["Si", 0.122, 0.8736, 0.3918], ["Si", 0.3818, 0.6194, 0.398], ["Si", 0.621, 0.3715, 0.3982], ["Si", 0.8727, 0.1253, 0.3927], ["Si", 0.6324, 0.8739, 0.3937], ["Si", 0.8765, 0.6165, 0.4004], ["Si", 0.0033, 0.2537, 0.3523], ["Si", 0.2532, 0.0037, 0.3529], ["Si", 0.9942, 0.7433, 0.3516], ["Si", 0.2535, 0.5028, 0.3514], ["Si", 0.4967, 0.2483, 0.3531], ["Si", 0.7511, 1.0, 0.3491], ["Si", 0.5, 0.7489, 0.3526], ["Si", 0.7489, 0.4972, 0.3542], ["Si", 0.125, 0.125, 0.3074], ["Si", 0.375, 0.375, 0.3074], ["Si", 0.125, 0.625, 0.3074], ["Si", 0.375, 0.875, 0.3074], ["Si", 0.625, 0.125, 0.3074], ["Si", 0.875, 0.375, 0.3074], ["Si", 0.625, 0.625, 0.3074], ["Si", 0.875, 0.875, 0.3074], ["Si", 0.0, 0.0, 0.2635], ["Si", 0.25, 0.25, 0.2635], ["Si", 0.0, 0.5, 0.2635], ["Si", 0.25, 0.75, 0.2635], ["Si", 0.5, 0.0, 0.2635], ["Si", 0.75, 0.25, 0.2635], ["Si", 0.5, 0.5, 0.2635], ["Si", 0.75, 0.75, 0.2635], ["Si", 0.125, 0.375, 0.2196], ["Si", 0.375, 0.125, 0.2196], ["Si", 0.125, 0.875, 0.2196], ["Si", 0.375, 0.625, 0.2196], ["Si", 0.625, 0.375, 0.2196], ["Si", 0.875, 0.125, 0.2196], ["Si", 0.625, 0.875, 0.2196], ["Si", 0.875, 0.625, 0.2196], ["Si", 0.0, 0.25, 0.1757], ["Si", 0.25, 0.0, 0.1757], ["Si", 0.0, 0.75, 0.1757], ["Si", 0.25, 0.5, 0.1757], ["Si", 0.5, 0.25, 0.1757], ["Si", 0.75, 0.0, 0.1757], ["Si", 0.5, 0.75, 0.1757], ["Si", 0.75, 0.5, 0.1757], ["Si", 0.125, 0.125, 0.1318], ["Si", 0.375, 0.375, 0.1318], ["Si", 0.125, 0.625, 0.1318], ["Si", 0.375, 0.875, 0.1318], ["Si", 0.625, 0.125, 0.1318], ["Si", 0.875, 0.375, 0.1318], ["Si", 0.625, 0.625, 0.1318], ["Si", 0.875, 0.875, 0.1318], ["Si", 0.9965, 0.0045, 0.085], ["Si", 0.2476, 0.2528, 0.0846], ["Si", 0.9984, 0.5017, 0.0885], ["Si", 0.2478, 0.7541, 0.0877], ["Si", 0.498, 0.0018, 0.0843], ["Si", 0.752, 0.2474, 0.089], ["Si", 0.4945, 0.5047, 0.0875], ["Si", 0.743, 0.7583, 0.0854], ["Si", 0.1216, 0.3849, 0.0409], ["Si", 0.3725, 0.1285, 0.0386], ["Si", 0.123, 0.8767, 0.0424], ["Si", 0.372, 0.633, 0.042], ["Si", 0.6226, 0.3722, 0.0492], ["Si", 0.8722, 0.1342, 0.0391], ["Si", 0.6206, 0.8802, 0.0348], ["Si", 0.8694, 0.6259, 0.0464], ["Si", 0.9652, 0.2973, 0.9969], ["Si", 0.261, 0.9823, 0.9955], ["Si", 0.0089, 0.7298, 0.0024], ["Si", 0.2245, 0.5354, 0.9973], ["Si", 0.521, 0.2474, 0.999], ["Si", 0.7235, 0.0389, 0.9926], ["Si", 0.4667, 0.7714, 0.9913], ["Si", 0.7486, 0.4898, 0.0054], ["Zr", 0.4949, 0.5072, 0.9353], ["Sc", 0.9811, 0.7615, 0.6944], ["O", 0.7972, 0.8277, 0.6883], ["O", 0.0018, 0.7122, 0.5433], ["O", 0.4992, 0.95, 0.5659], ["O", 0.6745, 0.5249, 0.7014], ["Sc", 0.4714, 0.4768, 0.6731], ["Sc", 0.6413, 0.2357, 0.6212], ["O", 0.2349, 0.7372, 0.8859], ["O", 0.365, 0.8792, 0.9822], ["O", 0.7954, 0.3217, 0.8884], ["O", 0.221, 0.0813, 0.6153], ["O", 0.672, 0.2036, 0.5591], ["O", 0.806, 0.281, 0.4808], ["Sc", 0.8581, 0.8617, 0.9137], ["O", 0.0289, 0.175, 0.8696], ["Sc", 0.9009, 0.5996, 0.5826], ["Zr", 0.9747, 0.5306, 0.7979], ["O", 0.8548, 0.3961, 0.986], ["O", 0.1733, 0.3577, 0.8834], ["O", 0.2887, 0.506, 0.951], ["Sc", 0.6431, 0.7145, 0.6887], ["Sc", 0.9993, 0.2748, 0.6292], ["O", 0.3343, 0.8804, 0.6482], ["O", 0.8854, 0.4225, 0.7428], ["O", 0.2788, 0.8515, 0.7382], ["O", 0.1915, 0.5576, 0.816], ["O", 0.4823, 0.7062, 0.9429], ["O", 0.9829, 0.1788, 0.6852], ["O", 0.2902, 0.0698, 0.5267], ["O", 0.2958, 0.3194, 0.5683], ["O", 0.0169, 0.268, 0.949], ["O", 0.5351, 0.3942, 0.6207], ["O", 0.7714, 0.0106, 0.943], ["Sc", 0.6904, 0.4586, 0.7655], ["O", 0.236, 0.1285, 0.7112], ["Sc", 0.0411, 0.2859, 0.7373], ["O", 0.1762, 0.255, 0.4868], ["O", 0.4759, 0.144, 0.6305], ["O", 0.4769, 0.3342, 0.9593], ["Sc", 0.3906, 0.4822, 0.5805], ["O", 0.328, 0.0592, 0.7881], ["Sc", 0.1801, 0.6953, 0.5277], ["O", 0.0122, 0.4616, 0.4935], ["Sc", 0.1944, 0.9204, 0.88], ["O", 0.4981, 0.6433, 0.5706], ["O", 0.7415, 0.0648, 0.6484], ["O", 0.0091, 0.9269, 0.8858], ["Sc", 0.9272, 0.8759, 0.5241], ["O", 0.8782, 0.8678, 0.4528], ["O", 0.6593, 0.542, 0.968], ["O", 0.4754, 0.6663, 0.6654], ["O", 0.0564, 0.1342, 0.782], ["O", 0.9687, 0.905, 0.6382], ["Sc", 0.6335, 0.0338, 0.5321], ["O", 0.3816, 0.2921, 0.8162], ["O", 0.6411, 0.1195, 0.4577], ["Sc", 0.8507, 0.4593, 0.6799], ["Sc", 0.1654, 0.0003, 0.7558], ["Sc", 0.7735, 0.569, 0.8748], ["O", 0.7206, 0.7309, 0.4885], ["O", 0.7565, 0.7395, 0.885], ["Sc", 0.6949, 0.1104, 0.7958], ["O", 0.0482, 0.3975, 0.6778], ["O", 0.211, 0.3323, 0.7625], ["Sc", 0.2, 0.7301, 0.7849], ["Sc", 0.108, 0.1085, 0.5272], ["O", 0.3731, 0.3749, 0.4573], ["Sc", 0.5467, 0.3568, 0.84], ["Sc", 0.6505, 0.618, 0.5344], ["Sc", 0.8258, 0.316, 0.5414], ["O", 0.0139, 0.3564, 0.8112], ["O", 0.5673, 0.8316, 0.7298], ["Sc", 0.1255, 0.535, 0.6455], ["O", 0.5657, 0.1882, 0.8708], ["Sc", 0.4408, 0.9034, 0.7711], ["O", 0.0631, 0.9512, 0.5572], ["Sc", 0.1377, 0.3915, 0.5377], ["Sc", 0.9041, 0.0206, 0.6914], ["Sc", 0.2069, 0.5416, 0.8852], ["Sc", 0.31, 0.733, 0.6891], ["Sc", 0.7263, 0.1615, 0.8983], ["O", 0.2508, 0.5388, 0.5399], ["O", 0.2761, 0.805, 0.5686], ["O", 0.4289, 0.3735, 0.7243], ["O", 0.9226, 0.6066, 0.6524], ["Sc", 0.463, 0.7956, 0.6069], ["O", 0.6243, 0.1502, 0.9778], ["O", 0.785, 0.9571, 0.5522], ["O", 0.2745, 0.7959, 0.4798], ["O", 0.5111, 0.9541, 0.483], ["Zr", 0.3446, 0.4736, 0.7769], ["O", 0.8007, 0.0645, 0.8461], ["Sc", 0.3652, 0.2068, 0.7486], ["O", 0.3085, 0.5099, 0.6382], ["O", 0.5236, 0.4977, 0.7941], ["Zr", 0.631, 0.9863, 0.6955], ["O", 0.8227, 0.3309, 0.6304], ["O", 0.0476, 0.4631, 0.5926], ["O", 0.0133, 0.0231, 0.4812], ["O", 0.2472, 0.1121, 0.8675], ["O", 0.6614, 0.293, 0.7921], ["O", 0.2963, 0.6051, 0.7365], ["O", 0.3937, 0.925, 0.8795], ["O", 0.9679, 0.5381, 0.8679], ["Sc", 0.1492, 0.9001, 0.6124], ["O", 0.1363, 0.8969, 0.8139], ["Zr", 0.4131, 0.7447, 0.8734], ["Sc", 0.4228, 0.0869, 0.8466], ["O", 0.1279, 0.6363, 0.4555], ["Sc", 0.3438, 0.0563, 0.6666], ["O", 0.6076, 0.4819, 0.8852], ["O", 0.143, 0.7211, 0.6595], ["O", 0.1117, 0.6301, 0.9841], ["O", 0.3893, 0.5496, 0.8781], ["O", 0.5463, 0.5221, 0.49], ["Sc", 0.7849, 0.8817, 0.6165], ["Sc", 0.9691, 0.3492, 0.8801], ["Sc", 0.1749, 0.252, 0.8246], ["O", 0.7592, 0.0522, 0.7377], ["O", 0.5545, 0.0054, 0.807], ["O", 0.2016, 0.0316, 0.9505], ["O", 0.0246, 0.9195, 0.7238], ["O", 0.4793, 0.0703, 0.7168], ["O", 0.7818, 0.4905, 0.5501], ["O", 0.608, 0.8578, 0.6428], ["O", 0.0314, 0.6661, 0.7555], ["Sc", 0.9804, 0.0334, 0.8339], ["O", 0.7894, 0.5559, 0.8087], ["O", 0.9332, 0.7861, 0.9632], ["Sc", 0.3657, 0.9113, 0.5214], ["Sc", 0.1598, 0.1894, 0.9178], ["Sc", 0.3562, 0.1559, 0.5797], ["O", 0.7647, 0.7206, 0.5843], ["O", 0.0033, 0.2414, 0.5595], ["O", 0.389, 0.7571, 0.8098]]}, "structure_after_r2scan": {"lattice_angstrom": [[10.88, 0.0, 0.0], [0.0, 10.88, 0.0], [0.0, 0.0, 30.966]], "sites_fractional": [["Si", 0.9763, 0.9746, 0.4337], ["Si", 0.2638, 0.2789, 0.4444], ["Si", 0.0318, 0.5172, 0.4463], ["Si", 0.2322, 0.7333, 0.4343], ["Si", 0.5368, 0.0203, 0.4372], ["Si", 0.7393, 0.2278, 0.4387], ["Si", 0.4853, 0.4738, 0.4465], ["Si", 0.7674, 0.7639, 0.4412], ["Si", 0.1301, 0.3808, 0.3969], ["Si", 0.374, 0.127, 0.4017], ["Si", 0.1236, 0.8727, 0.3921], ["Si", 0.3826, 0.6188, 0.3986], ["Si", 0.6224, 0.371, 0.3987], ["Si", 0.875, 0.1239, 0.3932], ["Si", 0.6324, 0.8731, 0.3942], ["Si", 0.8765, 0.6155, 0.4013], ["Si", 0.004, 0.2536, 0.3523], ["Si", 0.2536, 0.0035, 0.3527], ["Si", 0.9941, 0.7429, 0.3519], ["Si", 0.2535, 0.5024, 0.3515], ["Si", 0.4975, 0.2485, 0.3531], ["Si", 0.7515, 0.9995, 0.3494], ["Si", 0.4999, 0.7484, 0.3525], ["Si", 0.7492, 0.497, 0.3541], ["Si", 0.125, 0.125, 0.3074], ["Si", 0.375, 0.375, 0.3074], ["Si", 0.125, 0.625, 0.3074], ["Si", 0.375, 0.875, 0.3074], ["Si", 0.625, 0.125, 0.3074], ["Si", 0.875, 0.375, 0.3074], ["Si", 0.625, 0.625, 0.3074], ["Si", 0.875, 0.875, 0.3074], ["Si", 0.0, 0.0, 0.2635], ["Si", 0.25, 0.25, 0.2635], ["Si", 0.0, 0.5, 0.2635], ["Si", 0.25, 0.75, 0.2635], ["Si", 0.5, 0.0, 0.2635], ["Si", 0.75, 0.25, 0.2635], ["Si", 0.5, 0.5, 0.2635], ["Si", 0.75, 0.75, 0.2635], ["Si", 0.125, 0.375, 0.2196], ["Si", 0.375, 0.125, 0.2196], ["Si", 0.125, 0.875, 0.2196], ["Si", 0.375, 0.625, 0.2196], ["Si", 0.625, 0.375, 0.2196], ["Si", 0.875, 0.125, 0.2196], ["Si", 0.625, 0.875, 0.2196], ["Si", 0.875, 0.625, 0.2196], ["Si", 0.0, 0.25, 0.1757], ["Si", 0.25, 0.0, 0.1757], ["Si", 0.0, 0.75, 0.1757], ["Si", 0.25, 0.5, 0.1757], ["Si", 0.5, 0.25, 0.1757], ["Si", 0.75, 0.0, 0.1757], ["Si", 0.5, 0.75, 0.1757], ["Si", 0.75, 0.5, 0.1757], ["Si", 0.125, 0.125, 0.1318], ["Si", 0.375, 0.375, 0.1318], ["Si", 0.125, 0.625, 0.1318], ["Si", 0.375, 0.875, 0.1318], ["Si", 0.625, 0.125, 0.1318], ["Si", 0.875, 0.375, 0.1318], ["Si", 0.625, 0.625, 0.1318], ["Si", 0.875, 0.875, 0.1318], ["Si", 0.9976, 0.0034, 0.0856], ["Si", 0.2485, 0.2514, 0.0852], ["Si", 0.9985, 0.5009, 0.0889], ["Si", 0.249, 0.753, 0.0881], ["Si", 0.4989, 0.0, 0.0845], ["Si", 0.7533, 0.246, 0.0892], ["Si", 0.4962, 0.5028, 0.0881], ["Si", 0.7441, 0.7568, 0.0858], ["Si", 0.1229, 0.3828, 0.0419], ["Si", 0.3722, 0.1263, 0.0392], ["Si", 0.1233, 0.8752, 0.0433], ["Si", 0.3734, 0.6296, 0.0428], ["Si", 0.6234, 0.3707, 0.0496], ["Si", 0.8739, 0.1312, 0.0393], ["Si", 0.6221, 0.8775, 0.0351], ["Si", 0.8688, 0.6238, 0.0467], ["Si", 0.9685, 0.2935, 0.9984], ["Si", 0.2621, 0.9776, 0.9969], ["Si", 0.0106, 0.728, 0.0042], ["Si", 0.2248, 0.5335, 0.9989], ["Si", 0.5215, 0.2442, 0.0005], ["Si", 0.7247, 0.0362, 0.9937], ["Si", 0.4675, 0.7678, 0.993], ["Si", 0.7512, 0.4852, 0.0057], ["Zr", 0.4951, 0.5025, 0.9367], ["Sc", 0.9849, 0.7571, 0.6962], ["O", 0.8007, 0.8227, 0.6896], ["O", 0.0067, 0.7099, 0.5456], ["O", 0.5049, 0.9432, 0.5664], ["O", 0.6801, 0.5211, 0.7037], ["Sc", 0.4733, 0.4714, 0.6741], ["Sc", 0.6457, 0.2296, 0.622], ["O", 0.2362, 0.7336, 0.8878], ["O", 0.3656, 0.8749, 0.9833], ["O", 0.8016, 0.3214, 0.8909], ["O", 0.2241, 0.0768, 0.6176], ["O", 0.6764, 0.1973, 0.5601], ["O", 0.8084, 0.2773, 0.481], ["Sc", 0.859, 0.8554, 0.9152], ["O", 0.0359, 0.1679, 0.872], ["Sc", 0.9046, 0.5938, 0.5836], ["Zr", 0.9795, 0.5253, 0.8011], ["O", 0.8586, 0.3922, 0.9868], ["O", 0.1802, 0.3519, 0.8847], ["O", 0.2883, 0.5021, 0.9525], ["Sc", 0.6468, 0.7093, 0.6896], ["Sc", 0.0015, 0.2721, 0.6304], ["O", 0.3403, 0.8759, 0.6495], ["O", 0.892, 0.4182, 0.7449], ["O", 0.2817, 0.8472, 0.7398], ["O", 0.1944, 0.5539, 0.8175], ["O", 0.4843, 0.7019, 0.9447], ["O", 0.9858, 0.1746, 0.6866], ["O", 0.2923, 0.0647, 0.529], ["O", 0.2982, 0.3148, 0.5695], ["O", 0.0232, 0.2643, 0.9506], ["O", 0.5373, 0.3877, 0.6219], ["O", 0.7727, 0.0075, 0.9439], ["Sc", 0.6963, 0.454, 0.768], ["O", 0.2401, 0.1236, 0.7132], ["Sc", 0.0457, 0.2813, 0.7385], ["O", 0.181, 0.2519, 0.4874], ["O", 0.4805, 0.1365, 0.6314], ["O", 0.4756, 0.3292, 0.9604], ["Sc", 0.3939, 0.477, 0.5814], ["O", 0.3326, 0.055, 0.79], ["Sc", 0.1832, 0.6908, 0.5278], ["O", 0.0169, 0.462, 0.4944], ["Sc", 0.1964, 0.9162, 0.8829], ["O", 0.5023, 0.6377, 0.5721], ["O", 0.7452, 0.06, 0.6493], ["O", 0.0096, 0.919, 0.8864], ["Sc", 0.9309, 0.8721, 0.5245], ["O", 0.8798, 0.8661, 0.4533], ["O", 0.6647, 0.536, 0.9671], ["O", 0.4793, 0.6607, 0.6661], ["O", 0.0613, 0.1304, 0.784], ["O", 0.9725, 0.8995, 0.64], ["Sc", 0.6378, 0.0285, 0.5321], ["O", 0.3852, 0.2875, 0.8174], ["O", 0.6425, 0.1188, 0.4578], ["Sc", 0.8548, 0.4548, 0.6819], ["Sc", 0.1689, 0.9958, 0.7576], ["Sc", 0.7783, 0.5528, 0.88], ["O", 0.7244, 0.7307, 0.4897], ["O", 0.7626, 0.7249, 0.8889], ["Sc", 0.6976, 0.1043, 0.7966], ["O", 0.0527, 0.3924, 0.6793], ["O", 0.2149, 0.3275, 0.7641], ["Sc", 0.2031, 0.7263, 0.7869], ["Sc", 0.1103, 0.1059, 0.5273], ["O", 0.3749, 0.3745, 0.4585], ["Sc", 0.5498, 0.3509, 0.8408], ["Sc", 0.6543, 0.6141, 0.5348], ["Sc", 0.8278, 0.3103, 0.5416], ["O", 0.0192, 0.3509, 0.8138], ["O", 0.5688, 0.8266, 0.7303], ["Sc", 0.1286, 0.5307, 0.6468], ["O", 0.5725, 0.183, 0.8717], ["Sc", 0.4444, 0.8973, 0.7726], ["O", 0.0643, 0.9504, 0.5587], ["Sc", 0.1408, 0.3879, 0.5381], ["Sc", 0.9065, 0.0156, 0.6927], ["Sc", 0.2069, 0.5378, 0.887], ["Sc", 0.315, 0.729, 0.6906], ["Sc", 0.7332, 0.1585, 0.8994], ["O", 0.2538, 0.5352, 0.5416], ["O", 0.2787, 0.8012, 0.5694], ["O", 0.4322, 0.3687, 0.7257], ["O", 0.9276, 0.6013, 0.6539], ["Sc", 0.4669, 0.791, 0.6075], ["O", 0.6252, 0.1473, 0.9797], ["O", 0.7885, 0.952, 0.5531], ["O", 0.2768, 0.7942, 0.4803], ["O", 0.5124, 0.954, 0.4836], ["Zr", 0.3477, 0.4687, 0.7779], ["O", 0.8051, 0.0633, 0.847], ["Sc", 0.3705, 0.2016, 0.7501], ["O", 0.3116, 0.5045, 0.6392], ["O", 0.5272, 0.4922, 0.7951], ["Zr", 0.6335, 0.9805, 0.6959], ["O", 0.8247, 0.3262, 0.6329], ["O", 0.0507, 0.4575, 0.5941], ["O", 0.0167, 0.0183, 0.4818], ["O", 0.2532, 0.1084, 0.8696], ["O", 0.6653, 0.2865, 0.7929], ["O", 0.2997, 0.601, 0.7379], ["O", 0.397, 0.9197, 0.8814], ["O", 0.9778, 0.5311, 0.8714], ["Sc", 0.152, 0.8968, 0.6129], ["O", 0.142, 0.8937, 0.8159], ["Zr", 0.4147, 0.7392, 0.8754], ["Sc", 0.4283, 0.0799, 0.8489], ["O", 0.1294, 0.6361, 0.4562], ["Sc", 0.3471, 0.0514, 0.6681], ["O", 0.6067, 0.4738, 0.8864], ["O", 0.1473, 0.7169, 0.6615], ["O", 0.1133, 0.6292, 0.9854], ["O", 0.3899, 0.5466, 0.8797], ["O", 0.5488, 0.5206, 0.4903], ["Sc", 0.7895, 0.877, 0.6171], ["Sc", 0.977, 0.3425, 0.8822], ["Sc", 0.1811, 0.246, 0.8263], ["O", 0.7606, 0.0456, 0.7384], ["O", 0.5584, 0.9986, 0.8088], ["O", 0.2027, 0.0247, 0.9512], ["O", 0.0262, 0.9155, 0.7259], ["O", 0.4837, 0.0665, 0.718], ["O", 0.7846, 0.485, 0.5512], ["O", 0.6133, 0.8511, 0.6434], ["O", 0.0335, 0.6626, 0.758], ["Sc", 0.9839, 0.0289, 0.8355], ["O", 0.7946, 0.5427, 0.8133], ["O", 0.9353, 0.7858, 0.9651], ["Sc", 0.3691, 0.9071, 0.5222], ["Sc", 0.168, 0.1867, 0.92], ["Sc", 0.3583, 0.1515, 0.5814], ["O", 0.7689, 0.7151, 0.5856], ["O", 0.0059, 0.2383, 0.5606], ["O", 0.3917, 0.7525, 0.8114]]}, "definitions": "The barrier for holes is the channel's valence edge less the insulator's, and that for electrons is the insulator's conduction edge less the channel's. By our own rule, the glass's valence edge passes over one filled level for every 20 anions, which in oxides usually puts it 0.2 to 0.7 eV under the highest, and with nitrogen can put it further. Its conduction edge passes over up to as many empty levels that are spread over fewer than ten atoms.", "run_times": ["r²SCAN and HSE06 on the channel's crystal in our DFT code (8 atoms): 26 s on 16 vCPUs (Intel Xeon).", "melt, quench and vibrations of the glass with PET-MAD, 6 runs (102 atoms): 2,577 to 2,705 s each on 4 vCPUs (AMD EPYC).", "r²SCAN relaxation of the glass in our DFT code, 6 runs (102 atoms): 102 to 229 s each on 16 vCPUs (AMD EPYC, Intel Xeon).", "levels of the glass in our DFT code, once with HSE06 and twice with dielectric-dependent PBE0, 6 runs (102 atoms): 208 to 728 s each on 16 vCPUs (AMD EPYC, Intel Xeon).", "melt and quench of the insulator on the channel with PET-MAD, 10 runs (224 atoms): 572 to 1,196 s each on 16 vCPUs (AMD EPYC, Intel Xeon).", "r²SCAN relaxation of the stack in our DFT code, 10 runs (224 atoms): 102 to 228 s each on 16 vCPUs (AMD EPYC, Intel Xeon)."]}